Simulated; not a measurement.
{"formula": "BaFe8As4", "space_group": "I4/m", "property": "altermagnetism and spin splitting", "method": {"name": "r²SCAN", "program": "dft", "known_error": "Its classing of a given order agreed with a second analysis for all 137 antiferromagnets in our tests, so it is as sure as the calculated order and structure."}, "notes": ["These values belong to the calculated collinear order, which may well not be the real one, and another order would have others.", "The remaining notes are on the crystal's structure and ground state.", "r²SCAN puts the magnetic metals Cr, Fe and Co too low in energy beside many of their compounds, so one that has been made can seem unstable, most of all where that element is among its competing phases.", "r²SCAN can give a metal moments that are too large, or that the real one lacks, and can choose the wrong order."], "caution": "The crystal's structure or ground state is in some doubt; see the notes after the results.", "values": {"is_altermagnet": false, "largest_spin_moment_within_a_sphere_μB": 2.86, "best_other_order_less_best_altermagnet_meV_per_magnetic_atom": -113}, "structure": {"cell": {"a": 10.522, "c": 3.838}, "sites": [["Ba", "2a", 0, 0, 0], ["Fe", "8h", 0.0217, 0.3766, 0], ["Fe", "8h", 0.2081, 0.6614, 0], ["As", "8h", 0.2502, 0.4232, 0]], "relaxed_in": "r²SCAN", "starting_structure": "a calculated one from the Open Quantum Materials Database"}, "ground_state": {"method": "r²SCAN", "program": "dft", "energy_above_hull_meV_per_atom": 35, "magnetic_order": "antiferromagnetic"}, "notes_on_the_results": {"notes": ["In the calculated order, spins are parallel out to 2.68 Å, and opposed in half of the Fe2–Fe2 pairs at 2.82 Å and in none of the Fe1–Fe2 pairs at 3.58 Å. An element's sites are numbered as they come in the structure. The real crystal's pattern can be another.", "It isn't an altermagnet, since a translation takes one spin's atoms to the other's, which makes the two spins' bands the same at every k-point. Of the orders that were searched, the best altermagnet lies 113 meV per Fe higher. That compares the best order of each sort on the structure and k-points of the search's rougher runs, and so leaves out what each gains by relaxing.", "The remaining notes are on the crystal's structure and ground state.", "In its magnetic order, a distortion strains the crystal by up to 1.4% and shifts atoms by up to 0.06 Å, which is averaged out in the structure that is given."]}}